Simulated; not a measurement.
{"formula": "IrP3", "space_group": "Im-3", "property": "spin–orbit splittings at the band edges", "method": {"name": "r²SCAN with spin–orbit coupling", "program": "dft", "known_error": "In our tests on 11 semiconductors with no atom heavier than tellurium, r²SCAN's split-off energies were typically 5% under the measured ones (in Carrier and Wei, arXiv:cond-mat/0403409), while its gaps are usually too narrow, and its spin splittings have had only one test against measurement (Sakano et al., arXiv:1205.3005)."}, "notes": ["The bands, and so the gap, were made self-consistent with spin–orbit coupling, with no atom moved.", "The crystal has an inversion, which with time reversal keeps every level twofold, so no band's spins are split.", "Coordinates of k are in the reciprocal axes of the conventional cell."], "caution": "The crystal's structure or ground state is in some doubt; see the notes after the results.", "structure": {"cell": {"a": 8.043}, "sites": [["Ir", "8c", 0.25, 0.25, 0.25], ["P", "24g", 0, 0.1393, 0.3542]], "relaxed_in": "r²SCAN", "starting_structure": "a calculated one from the Materials Project"}, "values": {"r²SCAN_gap_without_the_coupling_eV": 0.31, "r²SCAN_gap_with_the_coupling_eV": 0.36, "valence_top_at": "Γ", "conduction_bottom_at": "near k = (0.31, 0, 0.01)", "valence_spin_splitting_meV": 0, "valence_spin_splitting_coefficient_α_eV_Å": 0, "conduction_spin_splitting_meV": 0, "conduction_spin_splitting_coefficient_α_eV_Å": 0}, "ground_state": {"method": "r²SCAN", "program": "dft", "energy_above_hull_meV_per_atom": 0, "magnetic_order": "none"}, "notes_on_the_results": {"notes": ["Without the coupling, neither edge is a threefold level that lies clear of the other bands, so no split-off energy is given.", "The remaining notes are on the crystal's structure and ground state.", "In r²SCAN, a gap as narrow as this crystal's is often half the real one, or less."]}, "run_times": {"this_property": ["r²SCAN+SOC single point with band energies (16 atoms, 4×4×4 k-mesh, with a search for the band edges): 3.1 min on 16 vCPUs (AMD EPYC)."]}}